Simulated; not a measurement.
{"reaction": "WCl3(NMe2)3 → WCl2(NMe2)3 + Cl", "what": "Loss of Cl from trichlorotris(dimethylamido)tungsten as a radical, in the gas", "ligands": {"NMe2": "dimethylamido"}, "about": "Each species is calculated as one uncharged molecule in vacuum, in its lowest form found, whatever its form in a real solid, liquid or vapour. Molecules are chosen to fill series, and some have never been made.", "series": ["Loss of Cl from WCl3Z3 as a radical, in the gas", "Loss of Cl from WClₙ(NMe2)₆₋ₙ as a radical, in the gas"], "method": {"program": "The DFT code, in Gaussian basis sets, with all electrons and scalar relativity (X2C).", "structures": "Shapes, conformers and spins were searched with the learned potential OrbMol-v2. The lowest few of each spin were then relaxed in PBE0-D3(BJ), which also gave the harmonic vibrations. That used x2c-TZVPPall on C and H, and the energies' basis on other atoms.", "energies": "Single points on those structures, each with a search for lower electronic states, in x2c-TZVPPall (quadruple zeta from K on) with added diffuse functions, and with no counterpoise correction. Open shells are unrestricted, and so is a singlet where that lowers it. Each species has the spin that is lowest in ωB97M-V, which is the main method. ωB97M(2) is a double hybrid. Its second-order term can fail badly for a partly filled d shell, above all in the first row.", "thermal_terms": "An ideal gas at 1 bar, of rigid rotors with PBE0-D3(BJ)'s unscaled harmonic vibrations. The entropy of modes under about 100 cm⁻¹ is damped by Grimme's formula. Only one conformer counts, so entropies and free energies of floppy molecules are rough. All the methods share these terms, and the spin–orbit shift.", "charges_and_bond_orders": "Intrinsic charges and spin populations come from the DFT code's own form of intrinsic atomic orbitals, and bond orders are Wiberg–Mayer indices in similar orbitals.", "spin_orbit_coupling": "Its shift is that of self-consistent two-component PBE0, in a triple-zeta basis with spin–orbit core potentials on heavy atoms. A light degenerate radical has its first-order lowering instead, and a free F, Cl or Br atom has its hydride's shift plus that lowering (an atom's from the DFT code's built-in PBE atom)."}, "check_against_measurements": "On 30 measured transition metals' bond enthalpies (nearly all to F, Cl or methyl, and none of them to Zr or Hf), ωB97M-V is off by a mean of 18 kJ/mol (4.8%), and passes the marks that were set beforehand. Its changes between like molecules are 23% off, and 47 of the 49 clear ones have the right sign. The other methods' mean errors are PBE0-D3(BJ) 3.7%, r²SCAN-D4 6.2%, ωB97M(2) 5.3%, CCSD(T) 3.8% on 25. CCSD(T)'s leaves out 1 case with a free Cu atom or opposed spins, withheld by a rule made after this check showed that such values can be far off.", "check_of_the_search": "Of 139 random reactions that were searched again, with 2.5 times the effort and other random starts, 0 of 263 species and 2 of 32 saddles came out over 4 kJ/mol lower. The largest fall in a barrier was 41 kJ/mol (13%). The reaction enthalpies moved by a mean of 0.1 kJ/mol (0.04%). That leaves out 1 whose repeat hadn't ended.", "doubts": ["Some of these results are doubtful; see the notes after them."], "products_less_reactants": {"enthalpy_at_298_K_kJ_per_mol": {"ωB97M-V": 256.4, "PBE0-D3(BJ)": 270.7, "r²SCAN-D4": 304.5, "ωB97M(2)": 290.2}, "agreement": "The 4 values agree on its sign. They span 48 kJ/mol, or 19% of ωB97M-V's.", "no_value": {"CCSD(T)": "A run failed, or lacked memory."}, "its_parts_kJ_per_mol": {"ωB97M-V electronic energy": 263.3, "spin–orbit shift": -5.0, "PBE0-D3(BJ) zero-point energy": -3.9, "heating to 298 K": 2.0}, "PBE0-D3(BJ)_entropy_at_298_K_J_per_mol_K": 141, "ωB97M-V_Gibbs_energy_at_1_bar_kJ_per_mol": {"298 K": 214, "500 K": 185, "700 K": 157}, "D3(BJ)_dispersion's_part_of_PBE0's_value_kJ_per_mol": 13.7}, "the_broken_bond_in_PBE0-D3(BJ)": {"ligand": "Cl", "distances_Å": {"W–Cl": 2.39}, "bond_order": 0.66, "relaxed_force_constant_N_per_m": 152, "ligand's_intrinsic_charge_e": -0.46, "ligand's_Bader_charge_e": -0.62, "electronic_energy_to_part_the_unrelaxed_fragments_kJ_per_mol": 375, "their_relaxation_afterwards_kJ_per_mol": {"the rest": -97, "the ligand": 0}}, "ceilings_on_the_rate": {"method": "A rough ceiling, as no path was searched: the equilibrium constant, times the rate at which the two products would rejoin if every collision of hard spheres 5 Å across did so, and at most kT/h. A barrier to rejoining, a change of spin or the need to line up makes the real rate lower, perhaps by powers of ten. It's the forward rate alone, in the high-pressure limit, so a small molecule at a reactor's pressure can be far slower, and a surface far faster. The rates aren't checked against measurements, and an error of 10 kJ/mol changes one 8-fold at 300 °C. The methods share their entropies, whose error can be tenfold too, and isn't in the spread.", "200 °C": {"log10_of_the_rate_per_s": {"ωB97M-V": -11.1, "PBE0-D3(BJ)": -12.6, "r²SCAN-D4": -16.4, "ωB97M(2)": -14.8}, "spread_across_methods_in_powers_of_ten": 5.3, "in_ωB97M-V": {"set_by": "the products' parting", "ΔH_kJ_per_mol": 256, "log10_of_the_prefactor_of_exp(−ΔH/RT)_per_s": 17.2}}, "300 °C": {"log10_of_the_rate_per_s": {"ωB97M-V": -6.2, "PBE0-D3(BJ)": -7.5, "r²SCAN-D4": -10.5, "ωB97M(2)": -9.2}, "spread_across_methods_in_powers_of_ten": 4.4, "in_ωB97M-V": {"set_by": "the products' parting", "ΔH_kJ_per_mol": 256, "log10_of_the_prefactor_of_exp(−ΔH/RT)_per_s": 17.2}}, "400 °C": {"log10_of_the_rate_per_s": {"ωB97M-V": -2.7, "PBE0-D3(BJ)": -3.8, "r²SCAN-D4": -6.4, "ωB97M(2)": -5.3}, "spread_across_methods_in_powers_of_ten": 3.7, "in_ωB97M-V": {"set_by": "the products' parting", "ΔH_kJ_per_mol": 256, "log10_of_the_prefactor_of_exp(−ΔH/RT)_per_s": 17.1}}}, "species": [{"species": "WCl3(NMe2)3", "name": "trichlorotris(dimethylamido)tungsten", "formula": "C6H18Cl3N3W", "spin": "singlet", "starts_relaxed": {"by the learned potential": 32, "by DFT, until clearly higher": 2}, "in_PBE0-D3(BJ)": {"bonds_to_the_centre": [{"ligand": "Cl", "count": 2, "distances_Å": {"W–Cl": 2.359}, "bond_order": 0.7, "relaxed_force_constant_N_per_m": 160, "ligand's_intrinsic_charge_e": -0.41}, {"ligand": "Cl", "count": 1, "distances_Å": {"W–Cl": 2.39}, "bond_order": 0.66, "relaxed_force_constant_N_per_m": 152, "ligand's_intrinsic_charge_e": -0.46}, {"ligand": "NMe2", "count": 2, "distances_Å": {"W–N": 1.968}, "bond_order": 1.08, "relaxed_force_constant_N_per_m": 338, "ligand's_intrinsic_charge_e": -0.05}, {"ligand": "NMe2", "count": 1, "distances_Å": {"W–N": 1.947}, "bond_order": 1.06, "relaxed_force_constant_N_per_m": 365, "ligand's_intrinsic_charge_e": -0.08}], "angles_degrees": {"Cl–W–Cl": [87, 175], "Cl–W–N": [89, 90, 93, 180], "N–W–N": [91, 178]}, "centre's_charge_e": {"intrinsic": 1.47, "Bader": 2.62}, "dipole_moment_D": 4.94, "highest_filled_level_eV": -6.78, "orbital_gap_eV": 3.81, "zero_point_energy_kJ_per_mol": 660.0, "entropy_at_298_K_J_per_mol_K": 605, "strongest_harmonic_infrared_bands_[cm⁻¹,km/mol]": [[322, 130], [985, 158], [1489, 86], [3016, 269], [3070, 110]], "atoms_Å": "W 0.000 0.000 0.000; Cl 0.783 1.193 -1.879; Cl -0.920 -1.289 1.750; Cl -1.533 -1.096 -1.470; C 1.541 -2.022 -1.657; N 1.313 -1.420 -0.364; C 1.982 -2.155 0.686; H 2.605 -2.245 -1.786; H 0.980 -2.961 -1.732; H 1.209 -1.363 -2.453; H 1.932 -1.624 1.632; H 1.490 -3.125 0.825; H 3.028 -2.338 0.420; C 0.879 1.574 2.416; N 1.252 0.889 1.197; C 2.682 0.957 0.988; H 1.273 2.595 2.428; H 1.304 1.041 3.275; H -0.200 1.594 2.534; H 2.975 1.999 0.812; H 2.974 0.374 0.120; H 3.223 0.603 1.873; C -2.766 1.149 0.502; N -1.352 1.390 0.331; C -1.074 2.802 0.196; H -2.957 0.106 0.728; H -3.159 1.776 1.311; H -3.299 1.407 -0.420; H -1.570 3.369 0.991; H -0.005 2.997 0.220; H -1.454 3.161 -0.768"}}, {"species": "WCl2(NMe2)3", "name": "dichlorotris(dimethylamido)tungsten", "formula": "C6H18Cl2N3W", "spin": "doublet", "⟨S²⟩_in_ωB97M-V": 0.758, "starts_relaxed": {"by the learned potential": 32, "by DFT, until clearly higher": 2}, "in_PBE0-D3(BJ)": {"bonds_to_the_centre": [{"ligand": "Cl", "count": 1, "distances_Å": {"W–Cl": 2.323}, "bond_order": 0.78, "relaxed_force_constant_N_per_m": 205, "ligand's_intrinsic_charge_e": -0.41}, {"ligand": "Cl", "count": 1, "distances_Å": {"W–Cl": 2.418}, "bond_order": 0.61, "relaxed_force_constant_N_per_m": 146, "ligand's_intrinsic_charge_e": -0.52}, {"ligand": "NMe2", "count": 2, "distances_Å": {"W–N": 1.925}, "bond_order": 1.09, "relaxed_force_constant_N_per_m": 358, "ligand's_intrinsic_charge_e": -0.14}, {"ligand": "NMe2", "count": 1, "distances_Å": {"W–N": 1.957}, "bond_order": 1.0, "relaxed_force_constant_N_per_m": 357, "ligand's_intrinsic_charge_e": -0.19}], "angles_degrees": {"Cl–W–Cl": [85], "Cl–W–N": [89, 91, 122, 176], "N–W–N": [93, 115]}, "centre's_charge_e": {"intrinsic": 1.4, "Bader": 2.38}, "centre's_intrinsic_spin_population": 0.98, "dipole_moment_D": 6.42, "highest_filled_level_eV": -5.49, "orbital_gap_eV": 3.65, "zero_point_energy_kJ_per_mol": 656.0, "entropy_at_298_K_J_per_mol_K": 582, "strongest_harmonic_infrared_bands_[cm⁻¹,km/mol]": [[371, 70], [994, 319], [3006, 155], [3013, 242], [3064, 76]], "atoms_Å": "W 0.000 0.000 0.000; Cl -2.150 0.771 0.422; Cl 0.405 0.532 2.324; C 1.538 -2.240 1.304; N 0.525 -1.817 0.360; C -0.179 -2.964 -0.185; H 1.078 -2.726 2.172; H 2.209 -2.960 0.822; H 2.117 -1.397 1.666; H 0.526 -3.650 -0.669; H -0.682 -3.514 0.618; H -0.931 -2.658 -0.908; C 0.544 -0.937 -2.741; N -0.467 -0.379 -1.862; C -1.703 -0.202 -2.595; H 0.723 -0.274 -3.596; H 0.218 -1.904 -3.142; H 1.485 -1.082 -2.213; H -1.546 0.464 -3.453; H -2.050 -1.163 -2.996; H -2.478 0.216 -1.960; C 2.657 1.396 0.280; N 1.445 1.177 -0.483; C 1.374 2.094 -1.607; H 3.525 1.323 -0.386; H 2.653 2.393 0.734; H 2.756 0.669 1.079; H 2.253 1.976 -2.251; H 0.476 1.925 -2.197; H 1.358 3.129 -1.250"}}, {"species": "Cl", "name": "chlorine atom", "formula": "Cl", "smiles": "[Cl]", "spin": "doublet", "⟨S²⟩_in_ωB97M-V": 0.752}], "notes_on_the_results": {"doubts": ["Without the double hybrid the functionals' values of the reaction energy still span 48 kJ/mol, and no CCSD(T) decides between them."]}, "run_times": ["search over shapes, conformers and spins, with the learned potential OrbMol-v2, 2 runs (30 to 31 atoms): 309 to 396 s each on 4 vCPUs (AMD EPYC).", "PBE0-D3(BJ) relaxations and vibrations, in the DFT code, 2 runs (30 to 31 atoms): 1,139 to 2,123 s each on 16 vCPUs (AMD EPYC).", "single points in four functionals, with PBE0's charges and bond orders, in the DFT code, 2 runs (30 to 31 atoms): 368 s each on 16 vCPUs (AMD EPYC).", "PBE0-D3(BJ) relaxations and vibrations, in the DFT code (1 atoms): 5 s on 4 vCPUs (Intel Xeon).", "single points in four functionals, with PBE0's charges and bond orders, in the DFT code (1 atoms): 7 s on 4 vCPUs (Intel Xeon).", "PBE0 single points without and with spin–orbit coupling, in the DFT code, 2 runs (30 to 31 atoms): 46 to 187 s each on 16 vCPUs (AMD EPYC).", "CCSD(T) in a triple-zeta basis, and MP2 in a quadruple-zeta one, in the DFT code (31 atoms): 194 s on one H100.", "CCSD(T), not tried on CPUs once it had given no value on a GPU: 2 s on 4 vCPUs (AMD EPYC).", "PBE0 single points without and with spin–orbit coupling, in the DFT code (2 atoms): 3 s on 4 vCPUs (AMD EPYC).", "CCSD(T) in a triple-zeta basis, and MP2 in a quadruple-zeta one, in the DFT code (1 atoms): 4 s on 4 vCPUs (AMD EPYC).", "PBE0-D3(BJ) single points of the two unrelaxed fragments, in the DFT code (30 atoms): 80 s on 8 vCPUs (AMD EPYC)."]}